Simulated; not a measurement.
{"formula": "ZrPd8In2", "space_group": "C2/m", "property": "orbital make-up of the electronic states", "method": {"name": "r²SCAN, with Löwdin's projections of the states", "program": "our DFT code", "known_error": "In our tests on 61 crystals, our DFT code and VASP agreed within 0.05 eV on a centre and 1 point on a share nine times in ten, but another choice of orbitals often changes a share by 10 to 60% of itself, and typically moves a centre by 0.1 eV, or by 0.3 for an early metal's d and 0.7 for a metal's p."}, "notes": ["Our DFT code projects the states on free atoms' orbitals, made orthogonal by Löwdin's method, and our own script averages over energy, so counts and shares are approximate.", "A shell's centre is the mean energy of the middle 80% of its filled states, over all its element's atoms, and its marks are the means around their 10% and 90% points. Its count includes its share of the bonds, so a formally empty shell has one too.", "Energies are from the Fermi level, and states are counted down to −12 eV, or −17 for Zr 4d, In 5s and In 5p. A shell may have gaps between its marks, so its centre is a mean and needn't be a level. Weight in a distant band can pull a mark far out, and the centre too.", "Densities of states are of both spins, and are converged to about 5%, except beside narrow peaks and in dips. Those at the Fermi level are averaged over about 0.1 eV, so beside a steep edge they take in its tail.", "The rest of the states lies in shells that aren't named, such as most elements' outer s, or in no orbital, as between the atoms. Most metals' empty p shells aren't projected on, so their neighbours' counts and shares take in part of that weight.", "These states are calculated without spin–orbit coupling, which would split In 5p."], "values": {"filled_shells": {"Zr 4d": {"electrons_per_atom": 2.7, "centre_eV": -3.12, "lower_mark_eV": -4.9, "upper_mark_eV": -0.5}, "Pd 4d": {"electrons_per_atom": 9.3, "centre_eV": -2.9, "lower_mark_eV": -4.6, "upper_mark_eV": -1.2}, "In 5s": {"electrons_per_atom": 1.1, "centre_eV": -6.35, "lower_mark_eV": -8.5, "upper_mark_eV": -1.7}, "In 5p": {"electrons_per_atom": 2.0, "centre_eV": -3.64, "lower_mark_eV": -6.4, "upper_mark_eV": -0.6}}, "states_at_the_fermi_level_per_eV_per_atom": 0.45, "mean_states_per_eV_per_atom_in_ranges_from_the_fermi_level": {"−1.5 to 0 eV": 0.85, "−0.3 to 0 eV": 0.47, "0 to 0.3 eV": 0.47, "0 to 1.5 eV": 0.36}, "shares_at_the_fermi_level_percent": {"Pd 4d": 44, "In 5p": 16, "Zr 4d": 15, "In 5s": 4, "the rest": 21}, "states_at_the_fermi_level_per_eV_per_atom_of_its_element": {"Zr 4d": 0.74, "Pd 4d": 0.27, "In 5s": 0.11, "In 5p": 0.39}}, "structure": {"cell": {"a": 14.285, "b": 4.095, "c": 6.407, "beta": 107.53}, "sites": [["Zr", "2a", 0, 0, 0], ["Pd", "4i", 0.0941, 0, 0.4517], ["Pd", "4i", 0.1783, 0, 0.9155], ["Pd", "4i", 0.3617, 0, 0.817], ["Pd", "4i", 0.4606, 0, 0.2742], ["In", "4i", 0.2813, 0, 0.3463]], "relaxed_in": "r²SCAN", "starting_structure": "a calculated one from the Alexandria database"}, "ground_state": {"method": "r²SCAN", "program": "our DFT code", "energy_above_hull_meV_per_atom": 86, "magnetic_order": "none"}, "notes_on_the_results": {"notes": ["Within 1.5 eV of the Fermi level the density of states, per eV and atom and averaged over about 0.1 eV, is highest (1.49) at the lower end of that range. Within 1.5 eV of the Fermi level it is lowest (0.27) at +1.05 eV."]}, "run_times": {"this_property": ["Our DFT code, r²SCAN single point with density of states (11 atoms, 486 k-points, 3,179-point k-mesh for the density of states): 2.5 min on 16 vCPUs (Intel Xeon)."]}}